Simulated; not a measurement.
{"formula": "Mg2InSn", "space_group": "P4/mmm", "property": "orbital make-up of the electronic states", "method": {"name": "r²SCAN, with Löwdin's projections of the states", "program": "our DFT code", "known_error": "In our tests on 61 crystals, our DFT code and VASP agreed within 0.05 eV on a centre and 1 point on a share nine times in ten, but another choice of orbitals often changes a share by 10 to 60% of itself, and typically moves a centre by 0.1 eV, or by 0.3 for an early metal's d and 0.7 for a metal's p."}, "notes": ["Our DFT code projects the states on free atoms' orbitals, made orthogonal by Löwdin's method, and our own script averages over energy, so counts and shares are approximate.", "A shell's centre is the mean energy of the middle 80% of its filled states, over all its element's atoms, and its marks are the means around their 10% and 90% points. Its count includes its share of the bonds, so a formally empty shell has one too.", "Energies are from the Fermi level, and states are counted down to −17 eV. A shell may have gaps between its marks, so its centre is a mean and needn't be a level. Weight in a distant band can pull a mark far out, and the centre too.", "Densities of states are of both spins, and are converged to about 5%, except beside narrow peaks and in dips. Those at the Fermi level are averaged over about 0.1 eV, so beside a steep edge they take in its tail.", "The rest of the states lies in shells that aren't named, such as most elements' outer s, or in no orbital, as between the atoms. Most metals' empty p shells aren't projected on, so their neighbours' counts and shares take in part of that weight.", "These states are calculated without spin–orbit coupling, which would split In 5p and Sn 5p."], "structure": {"cell": {"a": 4.621, "c": 4.321}, "sites": [["Mg", "2e", 0, 0.5, 0.5], ["In", "1a", 0, 0, 0], ["Sn", "1c", 0.5, 0.5, 0]], "relaxed_in": "r²SCAN", "starting_structure": "a calculated one from the Alexandria database"}, "values": {"filled_shells": {"In 5s": {"electrons_per_atom": 1.6, "centre_eV": -5.31, "lower_mark_eV": -8.7, "upper_mark_eV": -1.2}, "In 5p": {"electrons_per_atom": 2.7, "centre_eV": -3.2, "lower_mark_eV": -7.8, "upper_mark_eV": -0.7}, "Sn 5s": {"electrons_per_atom": 1.7, "centre_eV": -7.21, "lower_mark_eV": -9.4, "upper_mark_eV": -2.3}, "Sn 5p": {"electrons_per_atom": 3.4, "centre_eV": -2.95, "lower_mark_eV": -6.2, "upper_mark_eV": -0.7}}, "states_at_the_fermi_level_per_eV_per_atom": 0.37, "mean_states_per_eV_per_atom_in_ranges_from_the_fermi_level": {"−1.5 to 0 eV": 0.37, "−0.3 to 0 eV": 0.38, "0 to 0.3 eV": 0.34, "0 to 1.5 eV": 0.39}, "shares_at_the_fermi_level_percent": {"Sn 5p": 30, "In 5p": 25, "In 5s": 10, "Sn 5s": 5, "the rest": 30}, "states_at_the_fermi_level_per_eV_per_atom_of_its_element": {"In 5s": 0.14, "In 5p": 0.37, "Sn 5s": 0.069, "Sn 5p": 0.44}}, "ground_state": {"method": "r²SCAN", "program": "our DFT code", "energy_above_hull_meV_per_atom": 82, "magnetic_order": "none"}, "notes_on_the_results": {"notes": ["Within 1.5 eV of the Fermi level the density of states, per eV and atom and averaged over about 0.1 eV, is highest (0.48) at +1.25 eV. Within 1.5 eV of the Fermi level it is lowest (0.34) at +0.15 eV."]}, "run_times": {"this_property": ["Our DFT code, r²SCAN single point with density of states (4 atoms, 8×8×8 k-mesh, 2,940-point k-mesh for the density of states): 19 s on 4 vCPUs (AMD EPYC)."]}}